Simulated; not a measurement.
{"formula": "K4P2S6", "space_group": "P2_1/c", "property": "refractive index and optical absorption", "method": {"name": "r²SCAN+rVV10 by independent particles, moved to HSE06's gap, without excitons, local fields, phonons or spin–orbit coupling", "program": "our DFT code", "known_error": "In our tests on 54 crystals with direct gaps over 1.2 eV, it missed the refractive index measured below the gap by 3% on average, while Abbe numbers were about a quarter too high, and absorption near the edge was often only half the measured."}, "notes": ["Coordinates of k are in the reciprocal axes of the conventional cell.", "The remaining notes are on the crystal's structure and ground state.", "The gap in r²SCAN+rVV10 is typically 20 to 30% too narrow, by our tests."], "values": {"refractive_index_at_long_wavelengths": 1.97, "electronic_permittivity": 3.87, "refractive_index_at_589_nm": 2.03, "refractive_index_at_589_nm_by_polarisation": {"at 8° from a": 1.99, "nearly perpendicular to the ab plane": 2.05, "along b": 2.06}, "birefringence_at_long_wavelengths": 0.068, "birefringence_at_589_nm": 0.073, "abbe_number": 21, "onset_of_direct_absorption_at_1_per_μm_eV": 4.27, "onset_above_band_gap_eV": 0.16, "onset_of_direct_absorption_at_10_per_μm_eV": 4.63, "direct_absorption_at_589_nm_per_μm": 0, "efficiency_of_an_ideal_solar_cell_0.5_μm_thick_by_direct_absorption_percent": 0.0}, "structure": {"cell": {"a": 13.067, "b": 11.826, "c": 8.361, "beta": 91.32}, "sites": [["K", "4e", 0.0651, 0.1935, 0.3627], ["K", "4e", 0.2078, 0.6175, 0.7733], ["K", "4e", 0.3253, 0.57, 0.339], ["K", "4e", 0.4055, 0.236, 0.2266], ["P", "4e", 0.0709, 0.5032, 0.4245], ["P", "4e", 0.4279, 0.5329, 0.9377], ["S", "4e", 0.0319, 0.0515, 0.7038], ["S", "4e", 0.1094, 0.6699, 0.4295], ["S", "4e", 0.1781, 0.0962, 0.0362], ["S", "4e", 0.3126, 0.0719, 0.5015], ["S", "4e", 0.4079, 0.6928, 0.0204], ["S", "4e", 0.4536, 0.531, 0.6994]], "relaxed_in": "r²SCAN+rVV10", "starting_structure": "a calculated one from the Materials Project"}, "ground_state": {"method": "r²SCAN+rVV10", "program": "our DFT code", "energy_above_hull_meV_per_atom": 0, "magnetic_order": "none"}, "notes_on_the_results": {"notes": ["Every transition is moved up by 0.74 eV, which makes the least direct gap 4.14 eV, as in HSE06. The band gap in HSE06 is 4.11 eV, and without phonons nothing is absorbed between the two.", "The transition across r²SCAN+rVV10's least direct gap, at a point near k = (0.11, 0, −0.33), is weak: its Kane energy 2|p|²/m is 0.06 eV, as a mean over polarisations. That is summed over the 2 transitions within about 0.03 eV of the lowest. The first transition at that point whose mean Kane energy is 1 eV or more lies 0.71 eV higher.", "Some polarisation reaches 1 per μm at 4.23 eV, and at 4.34 eV all of them do, a spread of 0.11 eV. The first polarisation lies along b and the last at 28° from a, 90° apart.", "Up to 11 eV, the mean ε₂, smoothed by 0.1 eV, has peaks of 5.0 at 5.4 eV and 6.5 at 9.2 eV.", "The onsets share the error of HSE06's gap. In our tests on crystals other than halides to which it gave 4 to 6 eV, HSE06 missed 14 measured band gaps by 0.4 eV on average, nearly always too narrow, and 28 edges of absorption by as much, either way.", "The remaining notes are on the crystal's structure and ground state.", "An estimate puts this formula's other structure higher. It rests on a stored DFT result in ABINIT's r²SCAN, shifted by a fit to the scale of our DFT code's r²SCAN+rVV10. Only the shift depends on a structure that a learned potential relaxed."]}, "run_times": {"this_property": ["Our DFT code, HSE06 single point with band energies (48 atoms, 4 k-points, bands at 9 k-points): 51 s on 32 vCPUs (AMD EPYC).", "Our DFT code, r²SCAN+rVV10 single point with independent-particle optics (48 atoms, 16 k-points, 8-point k-mesh for the optics, 394 bands, k·p interpolation between the k-points): 83 s on 16 vCPUs (AMD EPYC).", "Our DFT code, r²SCAN+rVV10 single point with independent-particle optics (48 atoms, 16 k-points, 1 k-point for the optics, 99 empty bands): 53 s on 16 vCPUs (AMD EPYC).", "Together these used 63 vCPU-minutes."]}}